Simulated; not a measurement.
{"formula": "AuSe", "space_group": "C2/m", "property": "a calculation that gave no result", "of": "the cohesive energy", "method": {"name": "diffusion Monte Carlo on cohesion, starting from the crystal as relaxed in r²SCAN", "program": "Quantum ESPRESSO 7.5", "in_general": "Fixed-node diffusion Monte Carlo on LDA's orbitals with ccECP pseudopotentials, extrapolated from two supercells and two time steps, without vibrations or spin–orbit coupling. In our tests this set-up missed twelve simple crystals' measurements without zero-point energy (Goldzak et al., 2022) by 0.05 eV per atom on average and 0.12 at most. r²SCAN's average was 0.06. This set-up missed some compounds of Ti or later groups' metals by up to 0.8. Quantum ESPRESSO gives the crystal's orbitals and size corrections, and QMCPACK its energy. The free atoms are QMCPACK's on PySCF's orbitals, or PySCF's alone for H, Li, Be, Na and Mg. Our own scripts extrapolate the energies.", "caveats": ["Another known form has the same space group, so a measurement may be of that."]}, "notes": ["Its times may leave out other runs that it had begun."], "structure": {"cell": {"a": 8.82, "b": 3.691, "c": 6.362, "beta": 104.33}, "sites": [["Au", "2a", 0, 0, 0], ["Au", "2d", 0, 0.5, 0.5], ["Se", "4i", 0.1483, 0, 0.726]], "relaxed_in": "r²SCAN", "starting_structure": "a measured one from the Crystallography Open Database"}, "notes_on_the_results": {"notes": ["The calculation failed on AuSe in C2/m. It has almost no gap in LDA, whose orbitals this tool takes, and the tool is set up only for a clear one."]}, "run_times": {"this_calculation": ["Quantum ESPRESSO, LDA ground states without and with the KZK finite-size correction (4 atoms, 144 k-points, 440 Ry cutoff): 6.6 min on 16 vCPUs (AMD EPYC)."]}}